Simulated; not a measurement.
{"step": "Al(C2H5)3Cl* → Al(C2H5)3* + Cl*", "face": "Ni₂Al₃(10-11)", "about": "Part of a network of reactions for the thermal atomic layer deposition of Ni2Al3 on itself. The slab was cut from the crystal at rev-vdW-DF2's lattice (a = 4.023, c = 4.895 Å), and is 8.5 Å thick, with its lowest 56% of atoms held and Al outermost. In rev-vdW-DF2 it had the lowest surface energy of 27 endings of 9 low-index faces that aren't polar, each in its smallest cell, at chemical potentials midway between those of the film's equilibria with its two neighbouring solids. In rev-vdW-DF2's tests of this slab with Cl, CO and an adatom, a finer k-mesh than the energies' moved an energy of adsorption by up to 0.01 eV (0.9%), a wider cell (where the site was the same) by 0.01 eV (0.9%), and more held layers by 0.04 eV (2.9%), where the percentages are of those energies' mean size.", "method": "Plane-wave PAW DFT in our DFT code. rev-vdW-DF2 made the structures and vibrations, from starts that learned potentials proposed, and r²SCAN+rVV10, optB88-vdW and RPBE are single points on those structures. optB88-vdW is close kin to rev-vdW-DF2, so their agreement shows little, and RPBE has no dispersion, so it binds large fragments too weakly. A star marks what is adsorbed. Each fragment is alone in its cell on a clean face, where a film that grows is crowded and rough. Energies are electronic, with no zero-point energy unless they say so. The slab is Al60Ni30, with its lowest 50 atoms held, in a cell of 1.21 nm² by 27.5 Å, with a dipole correction. Its k-mesh is 2×2 shifted for structures and 3×3 for energies, which are extrapolated from a Gaussian smearing of 0.2 eV. Each energy had a search for lower electronic states. rev-vdW-DF2's also tested for a magnet, and the other methods have spin only where it found one. Wavenumbers are with the slab held still, so by the reduced mass the stretch of a bond to one of its atoms is too low, by up to about half where that atom is much the lighter. Reactants and products are each at their lowest found, and apart, from runs that aren't among those timed here. For a metal complex that any cycle doses, a whole silane, H2, O2, O3 and N2O, that is only among the forms in which it lands from the gas. Atoms count as bonded within 1.22 times the sum of their covalent radii plus 0.1 Å, and hollows of different stacking aren't told apart.", "search": "The learned potential PET-MAD began 18 scans and 40 guesses with the bonds half made, and refined the lowest, which it also tried at 24 other places. Another learned potential climbed from 32 copies of the lowest tops. DFT tried 3 of the lowest paths, and a lower one may exist. Moves between sites and conformers are taken to be faster than the step. One calculator jumped between all these structures, which is the likely cause of any warning on its trajectory's energy.", "known_errors": ["Against 15 barriers of small molecules on Ru, Rh, Ir and NiAl, derived from measurements (three are those of functionals that match molecular beams, one of them RPBE), the mean absolute error was 0.41 eV (46% of the mean size) in rev-vdW-DF2, 0.50 (55%) in r²SCAN+rVV10, 0.35 (39%) in optB88-vdW and 0.16 (18%) in RPBE. On average rev-vdW-DF2 put the 7 from the gas 0.56 eV (77%) too low, the 5 splittings on the surface 0.29 eV (31%) too low and the 3 recombinations 0.28 eV (22%) too high. In rev-vdW-DF2, 29 differences between them of over 0.2 eV (0.87 on average) were 58% off, and 86% had the right sign. So rev-vdW-DF2 missed our pass mark (0.2 eV and 25%, with differences under 50% off and 85% right in sign). RPBE met it. Trends between faces are barely tested. No measured case had a halogen, a precursor or a large ligand, or was on Mo or a silicide.", "In all 26 whole reactions that were checked against tabulated enthalpies (of metal halides, carbonyls and RuO₄), all four methods put the way from the gaseous precursor to the film too far uphill, by a mean 1.6 to 1.9 eV a molecule (47% to 57% of the mean size). Their spread doesn't show this error, and how it's shared among the steps is unknown.", "A random 162 steps were searched again on PET-MAD alone, about three times as hard and from another seed. In rev-vdW-DF2 its top was over 0.1 eV lower (about 14% of a typical barrier) in 24, and that much higher in 11. Only 10 of the lower ones were converged saddles that lead to the products, and those were at most 0.5 eV lower.", "As a test of the program alone, VASP made r²SCAN+rVV10 single points on the same structures for 1099 steps of smaller fragments without spin. Its barriers differed from our DFT code's by a mean 0.004 eV (0.6% of their mean size), and by at most 0.03."], "outcome": "On the lowest proposed path DFT found no saddle, and its products relaxed straight back to the reactants. The path may rise further, so the barrier is a lower bound for it. The top is no stationary point: DFT relaxed it with its reacting coordinates held where PET-MAD's path was highest, and with springs on any other bond within the adsorbate that was about to part.", "top_above_the_reactants_eV": {"rev-vdW-DF2": 0.53, "r²SCAN+rVV10": 0.67, "optB88-vdW": 0.52, "RPBE": 0.34, "range": "0.33 eV, 64% of their mean size (0.15 eV without RPBE)"}, "rates": {"about": "By transition-state theory, at kT/h over the highest in free energy of the top and the two sides, with no tunnelling, diffusion or count of equivalent paths. Where two fragments meet, a constant is per site, and is to be multiplied by both coverages. The adsorbate's atoms vibrate harmonically on a rigid slab, with imaginary modes and those under 50 cm⁻¹ raised to that, which understates the entropy of what is loosely bound.", "°C": [200, 300, 400], "forward": {"rev-vdW-DF2_zero_point_change_to_the_top_eV": -0.04, "rev-vdW-DF2_prefactor_over_the_top_at_300_°C_per_s": "7.8e+13", "log10_rate_constant_per_s": {"rev-vdW-DF2": [8.6, 9.6, 10.3], "r²SCAN+rVV10": [7.2, 8.4, 9.3], "optB88-vdW": [8.7, 9.7, 10.3], "RPBE": [10.6, 11.2, 11.7], "range": [3.4, 2.8, 2.4], "range_without_RPBE": [1.5, 1.3, 1.0]}}}, "in_rev-vdW-DF2": {"apart": {"Al(C2H5)3Cl*": "C to 1 Al; Cl to 1 Al", "Cl*": "Cl to 2 Al"}, "along_the_path": {"before": {"eV_against_the_top_on_the_structures_mesh": -0.49, "parting_Al1–Cl23_Å": 2.44, "bonded": "C to 1 Al; Cl to 1 Al"}, "top": {"eV_against_the_top_on_the_structures_mesh": 0.0, "parting_Al1–Cl23_Å": 3.82, "bonded": "Cl to 2 Al"}}, "at_the_top": {"bonds_to_the_slab_Å": {"Cl23–Al(s)": [2.41, 2.53]}, "own_bonds_Å": {"Al1–C2": 2.0, "C2–C5": 1.53, "Al1–C9": 1.97, "C9–C12": 1.54, "Al1–C16": 1.97, "C16–C19": 1.54}, "bader_charge_e": -1.0, "bader_charges_e": {"Al1": 2.22, "C2": -0.68, "C5": 0.02, "C9": -0.69, "C12": 0.03, "C16": -0.68, "C19": 0.03, "Cl23": -0.88}, "work_function_eV": {"clean": 3.87, "with_it": 3.71}, "largest_move_of_a_slab_atom_Å": 0.3, "wavenumbers_cm-1": "26 30 34 42 44 51 52 59 71 76 96 97 109 129 173 183 192 209 246 264 300 472 523 591 614 627 678 871 885 896 906 929 939 982 984 994 1100 1176 1178 1197 1209 1213 1355 1361 1363 1389 1390 1394 1432 1435 1438 1443 1451 1455 2810 2875 2877 2892 2898 2906 2910 2929 2941 2955 2956 2963 2969 2976 2990", "structure_Å": "Al1 0.00 0.00 4.00; C2 -1.37 0.78 2.77; H3 -1.92 -0.08 2.34; H4 -0.78 1.28 1.97; C5 -2.33 1.80 3.39; H6 -3.04 2.21 2.65; H7 -1.79 2.65 3.84; H8 -2.94 1.34 4.19; C9 -0.08 -1.92 4.43; H10 0.07 -2.04 5.52; H11 0.81 -2.40 3.97; C12 -1.35 -2.67 4.00; H13 -2.26 -2.25 4.46; H14 -1.32 -3.74 4.25; H15 -1.51 -2.61 2.90; C16 1.26 1.26 4.85; H17 0.80 1.60 5.79; H18 2.16 0.70 5.16; C19 1.66 2.47 4.00; H20 2.22 2.17 3.09; H21 0.79 3.04 3.65; H22 2.31 3.18 4.54; Cl23 3.16 -1.04 2.13; Al(s) 1.88 -1.47 0.14; Al(s) 4.64 -0.65 0.11"}}, "notes": ["Al(C2H5)3* has no energy, as it relaxed to Al(C2H5)2* + C2H5*."], "run_times": ["a search for a fragment's poses with the learned potential PET-MAD (113 atoms): 1,493 s on 16 vCPUs (Intel Xeon).", "a search for a step's saddles with the learned potential PET-MAD (113 atoms): 2,081 s on 16 vCPUs (AMD EPYC).", "rev-vdW-DF2 search for a saddle and its ends in our DFT code, with the learned potential PET-MAD choosing the steps, 2 runs (113 atoms): 294 to 1,550 s each on 16 vCPUs (AMD EPYC).", "rev-vdW-DF2 relaxation of a slab in our DFT code (90 atoms): 31 s on 16 vCPUs (AMD EPYC).", "rev-vdW-DF2 single point on a slab in our DFT code, with a search for lower electronic states, 3 runs (90 to 113 atoms): 22 to 587 s each on 16 vCPUs (AMD EPYC, Intel Xeon).", "r²SCAN+rVV10 single point on a slab in our DFT code, with a search for lower electronic states, 2 runs (90 to 113 atoms): 209 to 220 s each on 16 vCPUs (Intel Xeon).", "optB88-vdW single point on a slab in our DFT code, with a search for lower electronic states, 2 runs (90 to 113 atoms): 123 to 162 s each on 16 vCPUs (Intel Xeon).", "RPBE single point on a slab in our DFT code, with a search for lower electronic states, 2 runs (90 to 113 atoms): 76 to 205 s each on 16 vCPUs (Intel Xeon).", "searches for saddles and their ends with a learned potential, and not DFT (113 atoms): 33 s on one shared H100.", "rev-vdW-DF2 force constants of an adsorbate by finite differences in our DFT code, 4 runs (113 atoms): 556 to 1,488 s each on 16 vCPUs (AMD EPYC, Intel Xeon)."]}